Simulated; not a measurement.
{"formula": "CaIn2F6", "space_group": "C2/c", "property": "effective masses", "method": {"name": "r²SCAN without spin–orbit coupling or phonons, as the bare bands' conductivity masses, averaged over each edge's carriers at 300 K", "program": "The DFT code and BoltzTraP2 26.3.1", "known_error": "In our tests against HSE06 with spin–orbit coupling, r²SCAN's mean masses were 8% off for the electrons of 12 semiconductors and 13% off for the holes of nine, which were mostly too light."}, "notes": ["A carrier's mass is the harmonic mean over directions.", "The distance to the next band is the least at one k-point, among the states within 0.1 eV of the edge.", "Coordinates of k are in the reciprocal axes of the conventional cell.", "The remaining notes are on the crystal's structure and ground state.", "The gap of a halide in r²SCAN is typically 25 to 35% too narrow, by our tests."], "values": {"electron_mass_mₑ": 1.6, "electron_masses_by_direction_mₑ": {"at 3° from c": 0.72, "along b": 3.7, "at 3° from the normal to the bc plane": 5.6}, "electron_density_of_states_mass_mₑ": 3.4, "effective_density_of_conduction_states_at_300_K_per_cm3": 1.6e+20, "conduction_bottom_at": "near k = (0.81, 0, −0.49)", "distance_to_the_next_conduction_band_eV": 0.0, "hole_mass_mₑ": 2.6, "hole_masses_by_direction_mₑ": {"at 6° from [101]": 1.7, "along b": 2.4, "at 12° from [10−1]": 6.6}, "hole_density_of_states_mass_mₑ": 4.1, "effective_density_of_valence_states_at_300_K_per_cm3": 2.1e+20, "valence_top_at": "near k = (0.35, 0, −0.3)", "distance_to_the_next_valence_band_eV": 0.48}, "structure": {"cell": {"a": 7.491, "b": 13.956, "c": 5.615, "beta": 119.05}, "sites": [["Ca", "4e", 0, 0.0949, 0.25], ["In", "8f", 0.1176, 0.356, 0.0274], ["F", "8f", 0.1154, 0.1962, 0.0248], ["F", "8f", 0.1803, 0.3401, 0.4349], ["F", "8f", 0.1859, 0.0299, 0.7374]], "relaxed_in": "r²SCAN", "starting_structure": "a calculated one from the Alexandria database"}, "ground_state": {"method": "r²SCAN", "program": "dft", "energy_above_hull_meV_per_atom": 30, "magnetic_order": "none"}, "run_times": {"this_property": ["r²SCAN single point with band energies, 5 runs (18 atoms, 36 k-points): from 11 s (bands at 74 k-points) to 17 s (bands at 320 k-points) on 16 vCPUs (AMD EPYC), summing to 71 s.", "r²SCAN single point with band energies (18 atoms, 36 k-points, bands at 2 k-points): 8 s on 4 vCPUs (AMD EPYC).", "BoltzTraP2, band interpolation and Boltzmann transport (18 atoms, 4 bands, 582 irreducible k-points): 6 s on 4 vCPUs (AMD EPYC).", "Together these used 20 vCPU-minutes."]}}